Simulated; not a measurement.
{"material": "HfSeS on Mo₀.₇₅W₀.₂₅S₂", "family": "stacked monolayers of transition-metal dichalcogenides", "design": {"first": "Mo0.75W0.25S2", "second": "HfSeS"}, "what": "The band offsets of one monolayer on another. The barrier for an electron is the second sheet's conduction edge less the first's, and for a hole the first's valence edge less the second's. Where a sheet's two faces are of different elements, the one named last faces the other sheet. A polar sheet's free structure may be given either way up. No sheet's stability was tested. Structures are Cartesian, in Å.", "method": "Each free sheet is relaxed in r²SCAN+rVV10 within its structure type, after a rough relaxation in PBEsol. Its band edges against the vacuum are HSE06's, with r²SCAN's shift by spin–orbit coupling. A slightly strained common cell, relaxed in r²SCAN+rVV10, adds the dipole that joining makes. It stands for a twisted or incommensurate stack, on which the spacing and binding depend. The sheets' mixing of states and screening of each other are left out, as are excitons, and an alloy is one ordered cell. All is in VASP, without spin polarisation.", "check_against_measurements": {"summary": "Five measured barriers for electrons, all between dichalcogenides of Mo, W or Pt, were missed by 0.07 eV on average, and the difference between two that share a sheet by 0.13 eV, against 0.29 for predicting no change. Three are differences of excitons' energies that neglect their binding, so are probably too small (Baranowski 2017, Catanzaro 2023, Zhao 2024), one is converted from a valence offset (Li 2021, with Goryca 2019's gaps), and the only one from tunnelling spectra was missed by 0.26 eV (Zhang 2025). No polar sheet, no sheet of Zr, Hf or Pd, and no gap or binding energy was checked.", "properties": {"barrier for electrons": {"bar": "missed, with only five measured junctions and four independent changes, where it asks for six of each (their error in a change was 0.13 eV, against 0.29 for predicting none)", "least_change_taken_as_resolved": "0.3 eV"}}, "failed": {"barrier for holes": "an error in a change of 1.12 eV, against a bar of 0.35 and 1.07 for predicting no change, mostly through three doubtful measurements among nine"}}, "caution": "Some of these results are doubtful; see the notes after them.", "first": {"name": "Mo0.75W0.25S2", "formula": "Mo3WS8", "structure_type": "trigonal prisms, with the metals ordered in a 2×2 cell", "edges_against_the_facing_vacuum_eV": {"r2SCAN": {"valence": -6.063, "conduction": -4.268}, "HSE06": {"valence": -6.303, "conduction": -4.122}, "HSE06_with_spin_orbit_shift": {"valence": -6.196, "conduction": -4.132}}, "edges_in_this_cell's_zone": ["K", "K"], "gap_eV": 2.064, "least_direct_gap_eV": 2.064, "vacuum_rise_from_far_to_facing_side_eV": 0.0, "before_relaxing": {"symbols": ["S", "Mo", "S", "S", "Mo", "S", "S", "Mo", "S", "S", "W", "S"], "cell": [[6.3142, 0.0, 0.0], [-3.1571, 5.468258, 0.0], [0.0, 0.0, 17.153204]], "positions": [[-0.0, 1.822753, 7.0], [0.0, 0.0, 8.576602], [-0.0, 1.822753, 10.153204], [-1.57855, 4.556881, 7.0], [-1.57855, 2.734129, 8.576602], [-1.57855, 4.556881, 10.153204], [3.1571, 1.822753, 7.0], [3.1571, 0.0, 8.576602], [3.1571, 1.822753, 10.153204], [1.57855, 4.556881, 7.0], [1.57855, 2.734129, 8.576602], [1.57855, 4.556881, 10.153204]]}, "relaxed": {"symbols": ["S", "Mo", "S", "S", "Mo", "S", "S", "Mo", "S", "S", "W", "S"], "cell": [[6.349669, 0.0, 0.0], [-3.174834, 5.498974, 0.0], [0.0, 0.0, 17.115936]], "positions": [[0.002438, 1.834399, 7.001207], [-3.170105, 5.496244, 8.557968], [0.002438, 1.834399, 10.114729], [-1.587417, 4.582479, 7.0], [-1.587417, 2.754948, 8.557968], [-1.587417, 4.582479, 10.115936], [3.172396, 1.834399, 7.001207], [-0.00473, 5.496244, 8.557968], [3.172396, 1.834399, 10.114729], [1.587417, 4.579663, 7.001207], [1.587417, 2.749487, 8.557968], [1.587417, 4.579663, 10.114729]]}}, "second": {"name": "HfSeS", "formula": "HfSeS", "structure_type": "octahedra, like CdI₂", "edges_against_the_facing_vacuum_eV": {"r2SCAN": {"valence": -6.076, "conduction": -4.917}, "HSE06": {"valence": -6.325, "conduction": -4.769}, "HSE06_with_spin_orbit_shift": {"valence": -6.178, "conduction": -4.767}}, "edges_in_this_cell's_zone": ["Γ", "M"], "gap_eV": 1.411, "least_direct_gap_eV": 2.289, "vacuum_rise_from_far_to_facing_side_eV": -0.069, "before_relaxing": {"symbols": ["S", "Hf", "Se"], "cell": [[3.6465, 0.0, 0.0], [-1.82325, 3.157962, 0.0], [0.0, 0.0, 17.129279]], "positions": [[-0.0, 2.105308, 7.0], [0.0, 0.0, 8.438812], [1.82325, 1.052654, 10.129279]]}, "relaxed": {"symbols": ["S", "Hf", "Se"], "cell": [[3.689182, 0.0, 0.0], [-1.844591, 3.194925, 0.0], [0.0, 0.0, 16.992775]], "positions": [[-0.0, 2.12995, 7.0], [-0.0, 0.0, 8.385896], [1.844591, 1.064975, 9.992775]]}}, "alignment": "type I, with both carriers lowest in HfSeS", "barriers_from_first_into_second_eV": {"electron": -0.62, "hole": -0.034}, "stack": {"principal_strains": [[0.024, 0.024], [-0.0224, -0.0224]], "spacing_A": 3.336, "rigid_binding_meV_per_A2": 15.79, "rise_of_second_sheet_by_the_dipole_eV": 0.015, "before_relaxing": {"symbols": ["S", "Mo", "S", "S", "Mo", "S", "S", "Mo", "S", "S", "W", "S", "S", "Mo", "S", "S", "Mo", "S", "S", "Mo", "S", "S", "W", "S", "S", "Mo", "S", "S", "Mo", "S", "S", "Mo", "S", "S", "W", "S", "S", "Mo", "S", "S", "Mo", "S", "S", "Mo", "S", "S", "W", "S", "S", "Hf", "Se", "S", "Hf", "Se", "S", "Hf", "Se", "S", "Hf", "Se", "S", "Hf", "Se", "S", "Hf", "Se", "S", "Hf", "Se", "S", "Hf", "Se", "S", "Hf", "Se", "S", "Hf", "Se", "S", "Hf", "Se", "S", "Hf", "Se", "S", "Hf", "Se"], "cell": [[13.003923, 0.0, 0.0], [-6.501961, 11.261726, 0.0], [0.0, 0.0, 23.510711]], "positions": [[0.002496, 1.878396, 7.001207], [-3.246138, 5.628068, 8.557968], [0.002496, 1.878396, 10.114729], [-1.62549, 4.692387, 7.0], [-1.62549, 2.821024, 8.557968], [-1.62549, 4.692387, 10.115936], [3.248484, 1.878396, 7.001207], [-0.004844, 5.628068, 8.557968], [3.248484, 1.878396, 10.114729], [1.62549, 4.689503, 7.001207], [1.62549, 2.815432, 8.557968], [1.62549, 4.689503, 10.114729], [-3.248484, 7.509259, 7.001207], [-6.497119, 11.258931, 8.557968], [-3.248484, 7.509259, 10.114729], [-4.876471, 10.32325, 7.0], [-4.876471, 8.451887, 8.557968], [-4.876471, 10.32325, 10.115936], [-0.002497, 7.509259, 7.001207], [-3.255824, 11.258931, 8.557968], [-0.002497, 7.509259, 10.114729], [-1.625491, 10.320366, 7.001207], [-1.625491, 8.446295, 8.557968], [-1.625491, 10.320366, 10.114729], [6.504458, 1.878396, 7.001207], [3.255823, 5.628068, 8.557968], [6.504458, 1.878396, 10.114729], [4.876471, 4.692387, 7.0], [4.876471, 2.821024, 8.557968], [4.876471, 4.692387, 10.115936], [9.750445, 1.878396, 7.001207], [6.497118, 5.628068, 8.557968], [9.750445, 1.878396, 10.114729], [8.127451, 4.689503, 7.001207], [8.127451, 2.815432, 8.557968], [8.127451, 4.689503, 10.114729], [3.253477, 7.509259, 7.001207], [0.004843, 11.258931, 8.557968], [3.253477, 7.509259, 10.114729], [1.62549, 10.32325, 7.0], [1.62549, 8.451887, 8.557968], [1.62549, 10.32325, 10.115936], [6.499464, 7.509259, 7.001207], [3.246137, 11.258931, 8.557968], [6.499464, 7.509259, 10.114729], [4.876471, 10.320366, 7.001207], [4.876471, 8.446295, 8.557968], [4.876471, 10.320366, 10.114729], [7.312112, 5.945244, 13.517936], [7.812263, 7.96658, 14.903832], [5.81166, 7.389055, 16.510711], [8.312414, 2.480098, 13.517936], [8.812565, 4.501433, 14.903832], [6.811961, 3.923909, 16.510711], [2.810755, 10.276677, 13.517936], [9.812867, 1.036287, 14.903832], [7.812263, 0.458762, 16.510711], [3.811056, 6.811531, 13.517936], [4.311207, 8.832866, 14.903832], [2.310604, 8.255342, 16.510711], [4.811358, 3.346384, 13.517936], [5.311509, 5.36772, 14.903832], [3.310905, 4.790195, 16.510711], [-0.690302, 11.142964, 13.517936], [6.311811, 1.902573, 14.903832], [4.311207, 1.325049, 16.510711], [0.31, 7.677818, 13.517936], [0.810151, 9.699153, 14.903832], [-1.190452, 9.121629, 16.510711], [1.310302, 4.212671, 13.517936], [1.810453, 6.234006, 14.903832], [-0.190151, 5.656482, 16.510711], [2.310604, 0.747524, 13.517936], [2.810754, 2.76886, 14.903832], [0.810151, 2.191335, 16.510711], [-3.191056, 8.544104, 13.517936], [-2.690905, 10.56544, 14.903832], [-4.691509, 9.987915, 16.510711], [-2.190754, 5.078958, 13.517936], [-1.690603, 7.100293, 14.903832], [9.312716, 6.522769, 16.510711], [11.81347, 1.613811, 13.517936], [-0.690302, 3.635147, 14.903832], [10.313018, 3.057622, 16.510711], [6.311811, 9.410391, 13.517936], [0.31, 0.17, 14.903832], [4.811358, 10.854202, 16.510711]]}, "relaxed": {"symbols": ["S", "Mo", "S", "S", "Mo", "S", "S", "Mo", "S", "S", "W", "S", "S", "Mo", "S", "S", "Mo", "S", "S", "Mo", "S", "S", "W", "S", "S", "Mo", "S", "S", "Mo", "S", "S", "Mo", "S", "S", "W", "S", "S", "Mo", "S", "S", "Mo", "S", "S", "Mo", "S", "S", "W", "S", "S", "Hf", "Se", "S", "Hf", "Se", "S", "Hf", "Se", "S", "Hf", "Se", "S", "Hf", "Se", "S", "Hf", "Se", "S", "Hf", "Se", "S", "Hf", "Se", "S", "Hf", "Se", "S", "Hf", "Se", "S", "Hf", "Se", "S", "Hf", "Se", "S", "Hf", "Se"], "cell": [[13.003923, 0.0, 0.0], [-6.501961, 11.261726, 0.0], [0.0, 0.0, 23.46737]], "positions": [[0.005644, 1.878128, 7.004494], [-3.244717, 5.625486, 8.53597], [0.009561, 1.880675, 10.070282], [-1.626573, 4.692015, 7.000233], [-1.624644, 2.820799, 8.536244], [-1.622164, 4.689972, 10.065341], [3.246888, 1.879431, 7.003469], [-0.005651, 5.627233, 8.532035], [3.248415, 1.882239, 10.073276], [1.627227, 4.686785, 7.002072], [1.627823, 2.815301, 8.536712], [1.628822, 4.691025, 10.06197], [-3.246701, 7.509477, 7.003833], [-6.495364, 11.257982, 8.539613], [-3.246417, 7.504251, 10.067961], [-4.877543, 10.323642, 7.003425], [-4.877297, 8.452614, 8.538868], [-4.876541, 10.322504, 10.076694], [-0.005131, 7.510932, 7.0], [-3.257722, 11.258754, 8.538623], [-0.007238, 7.508897, 10.060786], [-1.625183, 10.318272, 7.004318], [-1.626803, 8.44554, 8.535574], [-1.627807, 10.314973, 10.070108], [6.507109, 1.879013, 7.005332], [3.258197, 5.629192, 8.535054], [6.506036, 1.879214, 10.074126], [4.87636, 4.693051, 7.002205], [4.876745, 2.823394, 8.538124], [4.876269, 4.696211, 10.073457], [9.748283, 1.879169, 7.003576], [6.49657, 5.628068, 8.53831], [9.749405, 1.879014, 10.073582], [8.128134, 4.686288, 7.004941], [8.128306, 2.814196, 8.538815], [8.129989, 4.684224, 10.072244], [3.25685, 7.510612, 7.003403], [0.004394, 11.258525, 8.537667], [3.251932, 7.514326, 10.066273], [1.624401, 10.324577, 7.001844], [1.623873, 8.454363, 8.53402], [1.61986, 10.323985, 10.071769], [6.49744, 7.510672, 7.004053], [3.244314, 11.25847, 8.538384], [6.495903, 7.510517, 10.074891], [4.877629, 10.317923, 7.005617], [4.877066, 8.44707, 8.538832], [4.875672, 10.319824, 10.074173], [7.311158, 5.946498, 13.402384], [7.812254, 7.966802, 14.826602], [5.812671, 7.389277, 16.467061], [8.311467, 2.481629, 13.40347], [8.812136, 4.500815, 14.827797], [6.811697, 3.923983, 16.467352], [2.815053, 10.276387, 13.404082], [9.812192, 1.035785, 14.827113], [7.812374, 0.458714, 16.46698], [3.813533, 6.807725, 13.409723], [4.311972, 8.833467, 14.827666], [2.311406, 8.255813, 16.467209], [4.81105, 3.343245, 13.405008], [5.313211, 5.367756, 14.828045], [3.310847, 4.789453, 16.46737], [-0.687561, 11.145037, 13.404637], [6.311923, 1.902978, 14.827294], [4.311109, 1.325136, 16.467225], [0.311969, 7.678192, 13.415406], [0.809753, 9.700532, 14.828428], [-1.190411, 9.122236, 16.467154], [1.306656, 4.209381, 13.4106], [1.811039, 6.233823, 14.830705], [-0.190676, 5.656355, 16.46724], [2.308313, 0.745772, 13.403057], [2.81099, 2.768609, 14.827733], [0.809505, 2.190363, 16.466859], [-3.189827, 8.548295, 13.406688], [-2.691651, 10.566499, 14.827439], [-4.692179, 9.988453, 16.467142], [-2.194044, 5.082138, 13.411007], [-1.691693, 7.10038, 14.830129], [-3.692108, 6.523644, 16.467074], [11.809923, 1.613407, 13.405319], [-0.69084, 3.63389, 14.829355], [10.312521, 3.057396, 16.467349], [6.312321, 9.411025, 13.402078], [0.309525, 0.169707, 14.8267], [4.811596, 10.853914, 16.466908]]}}, "notes_on_the_results": {"warnings": ["One barrier is too near zero for this method to settle the type of alignment."]}, "run_times": ["r²SCAN+rVV10 relaxation of a free sheet in VASP, on 5×5 k-points (12 atoms): 1,232 s on 16 vCPUs (AMD EPYC).", "r²SCAN and HSE06 bands of a free sheet in VASP, on 6×6 k-points (12 atoms): 206 s on 60 vCPUs (Intel Xeon).", "r²SCAN bands of a free sheet with spin–orbit coupling in VASP, on 6×6 k-points (12 atoms): 203 s on 60 vCPUs (Intel Xeon).", "r²SCAN+rVV10 relaxation of a free sheet in VASP, on 9×9 k-points (3 atoms): 1,118 s on 16 vCPUs (AMD EPYC).", "r²SCAN and HSE06 bands of a free sheet in VASP, on 12×12 k-points (3 atoms): 145 s on 16 vCPUs (Intel Xeon).", "r²SCAN bands of a free sheet with spin–orbit coupling in VASP, on 24×24 k-points (3 atoms): 318 s on 16 vCPUs (Intel Xeon).", "r²SCAN+rVV10 search for the stack's spacing in VASP, on 2×2 k-points (87 atoms): 2,563 s on 60 vCPUs (AMD EPYC).", "r²SCAN+rVV10 relaxation of the stack in VASP, on 2×2 k-points (87 atoms): 2,274 s on 60 vCPUs (AMD EPYC).", "r²SCAN+rVV10 energy and dipole of the stack in VASP, on 2×2 k-points (87 atoms): 1,419 s on 60 vCPUs (AMD EPYC).", "r²SCAN+rVV10 energy and dipole of the stack's lower sheet in VASP, on 2×2 k-points (48 atoms): 653 s on 60 vCPUs (AMD EPYC).", "r²SCAN+rVV10 energy and dipole of the stack's upper sheet in VASP, on 2×2 k-points (39 atoms): 460 s on 60 vCPUs (Intel Xeon)."]}